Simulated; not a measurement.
{"formula": "Cs2BiWO4(PO4)", "space_group": "Ibca", "property": "band gap", "method": {"name": "HSE06, without phonons or spin–orbit coupling, but for the values that name the coupling", "program": "dft"}, "notes": ["HSE06's band edges were sought on its k-mesh, at points where the ground state's bands lie at or near their edges, and where its own levels pointed to a narrower gap. So a place that symmetry doesn't fix is usually taken from those bands, and is only rough.", "The change that spin–orbit coupling makes to the gap is from HSE06 made self-consistent with it.", "HSE06's band edges weren't searched for again with the coupling, so its gap with that may really be narrower.", "Coordinates of k are in the reciprocal axes of the conventional cell."], "caution": "The crystal's structure or ground state is in some doubt; see the notes after the results.", "values": {"band_gap_eV": 5.26, "gap_type": "indirect", "valence_top_at": "near k = (0.45, 0, 0.27)", "conduction_bottom_at": "Γ", "least_direct_gap_eV": 5.48, "least_direct_gap_at": "Γ", "band_gap_with_spin_orbit_eV": 4.66, "least_direct_gap_with_spin_orbit_eV": 4.73}, "structure": {"cell": {"a": 7.176, "b": 12.645, "c": 21.461}, "sites": [["Cs", "16f", 0.0309, 0.0852, 0.1592], ["Bi", "8d", 0.25, 0.335, 0], ["W", "8e", 0, 0.25, 0.3439], ["P", "8d", 0.25, 0.0736, 0], ["O", "16f", 0.0613, 0.1415, 0.7962], ["O", "16f", 0.0816, 0.1492, 0.0082], ["O", "16f", 0.199, 0.2162, 0.3906], ["O", "16f", 0.228, 0.0008, 0.5565]], "relaxed_in": "r²SCAN", "starting_structure": "a measured one from the Crystallography Open Database"}, "ground_state": {"method": "r²SCAN", "program": "dft", "energy_above_hull_meV_per_atom": 0, "band_gap_eV": 4.4, "band_gap_with_spin_orbit_eV": 3.85, "magnetic_order": "none"}, "notes_on_the_results": {"notes": ["The remaining notes are on the crystal's structure and ground state.", "The ground state's band edges weren't searched for again with spin–orbit coupling, so its gap with that may be too wide."], "on_the_method": {"known_error": "In our tests on 35 oxides of early transition metals to which it gave over 4 eV, HSE06's gap was always wider than the measured one, mostly an edge of absorption, by 1.0 eV on average."}}, "run_times": {"this_property": ["HSE06 single point with band energies, 2 runs (52 atoms, 9 k-points): 38 s (bands at 1 k-point) and 59 s (bands at 6 k-points) on 32 vCPUs (AMD EPYC).", "HSE06+SOC single point with band energies (52 atoms, 9 k-points, bands at 1 k-point): 3.9 min on 32 vCPUs (AMD EPYC).", "Together these used 2.9 vCPU-hours."]}}